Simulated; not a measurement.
{"formula": "Cu1.25P0.75O", "space_group": "Pn-3m", "property": "random alloy", "of": {"alloy": "(Cu1-xPx)2O", "x": 0.375}, "method": {"name": "r²SCAN on a special quasirandom cell of 60 atoms, at 0 K and without the entropy of mixing", "program": "The DFT code, and icet 4.0 for the arrangement", "known_error": "We have no test on such alloys, and in our tests on eight alloys of two metals, the mixing energy missed the measured or fitted one by 17 meV per atom on average, and by 48 in Cu–Au."}, "notes": ["Neither end member was found to have moments, and the cell was calculated without spin.", "The distances are means over each shared site's 2 nearest atoms in the structure that is given, and leave out any bond that the cell has formed since.", "r²SCAN binds monovalent Cu in oxides too weakly against divalent Cu and the metal, by about 0.1 eV for each Cu atom in our test against measurement. So it makes Cu₂O unstable against CuO and Cu, though the real one is stable."], "caution": "Some of these results are doubtful; see the notes after them.", "values": {"mixing_energy_meV_per_atom": -394.0, "interaction_parameter_eV_per_shared_site": -2.522, "formation_energy_eV_per_atom": -0.565, "density_g_per_cm3": 4.57, "volume_Å3_per_atom": 14.38, "volume_above_vegards_law_percent": 8.9, "mean_lengths_of_the_given_structures_bonds_Å": {"Cu–O": 2.41, "P–O": 2.62}}, "structure": {"origin_choice": 2, "cell": {"a": 4.429}, "sites": [[{"Cu": 0.625, "P": 0.375}, "4b", 0, 0, 0], ["O", "2a", 0.25, 0.25, 0.25]], "relaxed_in": "r²SCAN", "starting_structure": "one between the relaxed Cu2O and P2O, both begun in the structure of Cu2O, which is a measured one from the Crystallography Open Database"}, "ground_state": {"method": "r²SCAN", "program": "dft", "energy_above_hull_meV_per_atom": 473}, "notes_on_the_results": {"notes": ["The cell didn't keep the structure that is given, since its atoms moved up to 3.6 Å from their sites and it was strained by 7%, so its values are those of a distorted form.", "The cell has no gap in r²SCAN, so HSE06 wasn't run.", "By a learned potential, P2O would distort in this structure and gain 894 meV per atom. Its energy and volume leave that out, while the alloy's cell was free to distort, so the mixing energy may be too low, and the departure from Vegard's law may be the distortion's.", "Among measured and predicted phases the hull is of CuP2O6 (C2/c), Cu2P (Fm-3m) and Cu, and lies 867 meV per atom below the end members in this structure, from which the mixing energy is taken.", "The mixing energy takes the end members on the cell's own k-points, and would be −393.7 meV per atom with them on their usual meshes. In our tests on small cells of metals, the k-points left errors of up to 4 meV per atom in the mixing energy.", "The structure is the supercell's average, in Cu2O's symmetry, and the atoms lie up to 3.65 Å from its sites. A learned potential took the relaxation's first steps, and DFT finished it.", "The formation energy is relative to black P (measured enthalpies usually start from red P or else from white P, which lies higher), fcc Cu and O₂ molecules."]}, "run_times": {"this_property": ["r²SCAN single point, 3 runs (6 atoms): from 3 s (432 k-points) to 4 s (108 k-points, spin-polarised) on 4 vCPUs (AMD EPYC), summing to 10 s.", "r²SCAN relaxation (6 atoms, 256 k-points, 5 steps): 7 s on 4 vCPUs (AMD EPYC).", "r²SCAN single point with band energies, 2 runs (6 atoms, 250 k-points): 6 s (bands at 2 k-points) and 8 s (bands at 78 k-points) on 4 vCPUs (AMD EPYC).", "The learned potential PET-MAD, first guess at the structure, which DFT may not use (6 atoms): 15 s on 4 vCPUs (AMD EPYC).", "r²SCAN single point, 5 runs (6 atoms): from 4 s (108 k-points, spin-polarised) to 6 s (500 k-points, spin-polarised, light settings) on 4 vCPUs (AMD EPYC), summing to 26 s.", "r²SCAN single point, 3 runs: from 13 s (6 atoms, 1,200 k-points) to 3.1 min (60 atoms, 120 k-points) on 16 vCPUs (AMD EPYC), summing to 3.5 min.", "r²SCAN relaxation, 3 runs (6 atoms): from 6 s (256 k-points, 2 steps) to 9 s (500 k-points, 8 steps) on 4 vCPUs (AMD EPYC), summing to 23 s.", "r²SCAN relaxation (60 atoms, 48 k-points, 2 steps): 77 s on 16 vCPUs (AMD EPYC).", "r²SCAN single point with band energies (6 atoms, 500 k-points, bands at 118 k-points): 6 s on 4 vCPUs (AMD EPYC).", "The learned potential PET-MAD, relaxations of the shaken end members, with the choice of their supercell (60 atoms): 3.4 min on 4 vCPUs (AMD EPYC).", "icet and the learned potential PET-MAD, search for a special quasirandom structure, and its relaxation to start DFT from (60 atoms): 1.7 min on 4 vCPUs (Intel Xeon).", "r²SCAN relaxation, unconverged, 6 runs (60 atoms, 48 k-points, 6 steps): 4.0 to 4.7 min each on 16 vCPUs (AMD EPYC), summing to 26 min.", "Together these used 8.5 vCPU-hours.", "Its runs, timed or not, include those on its pure end members."]}}